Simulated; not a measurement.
{"material": "amorphous SiO₂/largely crystalline HfO₂ with an oxide layer of 75% Ce and 25% Tc", "family": "dipole layers between amorphous silica and largely crystalline hafnia", "design": {"dopant": "Ce", "codopant": "Tc", "share": 25}, "added_cations_1e14_per_cm2": {"Ce": 5.44, "Tc": 1.81}, "method": "Learned potentials made this structure. NEP89 quenched the two films, and PET-MAD relaxed them, and then, with every mass set to 25 u, melted the middle of the stack at 5000 K, held it at 3200 K for 4.5 ps, cooled it to 1400 K in 9 ps and then to 100 K, and relaxed it. r²SCAN at 500 eV (PAW, Γ point, dipole correction) then relaxed it for up to 12 steps, towards 0.12 eV/Å. Atoms tagged 0 stayed where the potentials put them, and those tagged 2 moved as one body. The undoped stacks' and crystalline oxides' values were calculated beforehand in the DFT code, with the same PAW files. A threshold shift is the vacuum step of a blank, which is the same stack with a layer of HfO₂, less this stack's. In trials with Tc alone, no chain of bonds joined the silica to the hafnia in 8 of 11 cells. The shift of such a cell is that of two separate faces with the oxide between them, and not of a bonded gate stack.", "check_against_measurements": "This method missed its check: for six elements, differences between mean shifts were 0.32 V off, where 0.25 was allowed and predicting no change gives 0.44. That supports a large change's direction, and not its size. The other quantities are unchecked. No measured shift was compared for Ce. No measured shift was compared for Tc.", "limits": "There is no silicon channel, gate metal or fixed charge, and the layer was put at the interface by hand. The potentials have no explicit long-range electrostatics. PET-MAD's energies favour large dipoles more than r²SCAN's do, so it probably exaggerates differences between layers. The slab's free faces can set its gap. The melt's height is fixed by an assumed volume for each oxide, which the added thickness mostly repeats.", "note": "This is one small glass. Its step scatters from glass to glass by 0.6 to 1.2 V, depending on the layer, so only the mean of many is a prediction. A state's shares are as the DFT code divides it among the atoms, and another division would give other shares.", "zero_of_the_shifts": "The blank only adds HfO₂ to HfO₂, which should shift nothing, yet its vacuum step lies 0.26 ± 0.05 V from that of the stack with no layer, for an unknown cause. So the zero of these shifts is unsure by about that much, and those from the blank were mostly more negative than the measured ones.", "threshold_shift_of_all_cells_V": {"mean": -0.52, "standard_error": 0.061, "cells": 114, "mean_from_the_stack_with_no_layer": -0.253}, "r2SCAN": {"vacuum_step_hafnia_less_silica_eV": -0.218, "slab_gap_eV": 0.895, "highest_filled_state_shares": {"O": 0.95, "Si": 0.0, "Hf": 0.05, "Ce": 0.0, "Tc": 0.0}, "lowest_empty_state_shares": {"O": 0.03, "Si": 0.0, "Hf": 0.0, "Ce": 0.97, "Tc": 0.0}, "threshold_shift_V": -0.78, "largest_force_left_eV_per_angstrom": 0.1, "dopants": {"Ce": {"effective_coordination_number": 4.49, "oxygen_bond_angstrom": 2.195, "share_of_its_oxygens_on_Si": 0.14, "share_of_its_oxygens_on_Hf": 0.71}, "Tc": {"effective_coordination_number": 3.95, "oxygen_bond_angstrom": 1.714, "share_of_its_oxygens_on_Si": 0.0, "share_of_its_oxygens_on_Hf": 0.38}}, "Si_O_Si_bridges": 46, "oxygens_on_one_Si": 4, "O_O_bonds": 0}, "structure_from_the_learned_potentials": {"cell_angstrom": [10.5, 10.5, 31.0], "elements": "O O Si Si Si Si O Si O O O Si O O O O O O O O Si Si Si Si O O O O O O O Si O O O O O O Si O Si O O O Si Si Si Si O O Si Si Si O O O Si O O O O O O Si Si Si O O O O O O Hf O O O Hf O Hf O O Hf Hf O Hf O O O O Hf O Hf Hf O O O O O O O O O O O O O O O O Hf O O Hf Hf O Hf O O O O Hf Hf Hf O Hf Hf Hf Hf O O O O O O Hf O O O O Hf Hf O O Hf Ce O O O O O O O Tc Ce O Ce O O Tc O O Ce O O O O O O Ce O Ce", "tags": "010000111110011101010010010000100010011011011011111011111011000100110000112111222221222122211122112221212111111212222112121212211211222112112121111111111111111111111111111", "positions_angstrom": [[1.488, 1.186, 7.272], [3.518, 1.536, 10.039], [5.208, 3.607, 6.616], [2.001, 6.512, 8.837], [0.108, 1.765, 7.966], [2.524, 10.424, 7.046], [1.427, 2.489, 11.516], [8.406, 1.908, 13.12], [3.764, 3.284, 12.016], [3.095, 0.622, 12.401], [7.013, 2.665, 12.731], [10.142, 4.735, 8.266], [2.964, 9.984, 8.565], [7.629, 9.395, 11.252], [4.765, 9.867, 10.71], [5.305, 10.446, 13.411], [0.076, 7.246, 5.472], [9.456, 8.508, 12.942], [6.92, 10.474, 6.485], [6.39, 1.138, 16.075], [5.449, 0.636, 6.818], [6.545, 5.991, 6.758], [4.21, 4.821, 11.836], [3.738, 6.014, 6.481], [5.057, 3.62, 8.232], [6.574, 3.852, 10.349], [7.717, 6.801, 6.002], [5.443, 2.107, 6.139], [2.614, 6.814, 5.648], [1.752, 9.341, 6.114], [2.397, 7.226, 10.241], [5.653, 4.68, 9.296], [9.348, 0.839, 7.457], [1.266, 7.563, 7.841], [9.982, 8.68, 10.344], [9.539, 5.99, 7.446], [3.376, 6.123, 8.066], [3.668, 8.491, 12.479], [8.852, 5.72, 10.711], [9.103, 8.836, 6.587], [4.326, 9.982, 12.282], [0.112, 1.542, 9.558], [10.342, 3.314, 7.486], [9.273, 2.144, 11.758], [6.853, 4.064, 11.951], [9.23, 7.217, 6.402], [2.958, 2.004, 11.48], [7.986, 9.284, 12.833], [4.464, 5.232, 10.274], [9.166, 4.617, 9.564], [0.145, 1.54, 11.178], [4.172, 0.146, 9.444], [2.712, 7.348, 11.828], [8.047, 7.036, 10.126], [10.212, 6.314, 11.367], [1.304, 7.939, 12.426], [10.341, 7.88, 11.721], [7.96, 9.428, 8.682], [0.399, 0.163, 11.976], [6.932, 8.498, 13.698], [6.523, 4.466, 6.19], [3.907, 4.44, 6.053], [3.986, 0.092, 6.299], [8.365, 8.647, 10.022], [1.427, 7.761, 6.224], [8.323, 10.082, 7.255], [8.145, 5.026, 11.978], [3.144, 5.904, 12.394], [5.176, 6.732, 6.291], [1.083, 5.178, 8.877], [6.45, 5.825, 8.408], [5.37, 0.556, 8.438], [7.546, 1.515, 21.376], [0.165, 5.882, 19.666], [7.503, 4.205, 23.705], [2.268, 8.068, 21.683], [3.966, 7.008, 21.38], [9.756, 0.091, 17.602], [7.504, 7.986, 25.084], [0.508, 6.739, 23.503], [4.004, 4.211, 23.715], [5.754, 5.322, 23.988], [4.002, 7.989, 25.09], [5.927, 0.32, 21.793], [5.754, 0.077, 23.997], [0.504, 4.21, 23.714], [9.253, 1.44, 25.477], [6.81, 3.832, 15.387], [2.253, 1.445, 25.484], [4.003, 2.741, 25.108], [5.754, 1.442, 25.474], [0.683, 6.761, 21.398], [7.385, 6.662, 21.379], [2.087, 0.411, 21.829], [2.254, 9.137, 25.521], [2.254, 3.889, 25.528], [4.028, 8.917, 20.176], [9.068, 2.567, 14.415], [9.25, 3.885, 25.526], [0.506, 9.464, 23.704], [3.996, 1.492, 23.521], [7.862, 8.257, 20.23], [2.252, 6.695, 25.468], [2.523, 9.977, 18.356], [7.502, 1.487, 23.519], [9.256, 0.299, 21.839], [0.252, 4.048, 18.028], [0.212, 8.557, 20.474], [0.693, 4.931, 15.551], [6.072, 9.403, 20.349], [5.242, 6.108, 16.711], [3.992, 6.74, 23.504], [1.1, 0.156, 17.088], [0.505, 7.987, 25.089], [5.756, 9.133, 25.516], [2.254, 0.083, 24.002], [7.504, 9.46, 23.698], [0.488, 0.478, 19.766], [8.861, 5.693, 17.121], [4.002, 9.464, 23.705], [9.352, 9.691, 19.388], [0.503, 2.74, 25.109], [2.109, 3.36, 18.824], [9.255, 6.69, 25.456], [0.386, 1.58, 21.46], [9.254, 5.321, 23.988], [2.253, 5.327, 23.993], [6.137, 9.689, 15.146], [5.906, 8.783, 18.402], [5.757, 3.887, 25.527], [2.025, 7.357, 18.242], [5.69, 3.401, 17.795], [5.752, 6.693, 25.455], [0.505, 1.492, 23.522], [7.504, 2.738, 25.105], [4.458, 6.217, 19.591], [6.894, 3.071, 20.33], [9.252, 9.13, 25.514], [9.231, 5.78, 21.806], [2.022, 9.594, 20.363], [9.255, 0.077, 23.998], [5.696, 5.366, 21.785], [7.502, 6.734, 23.501], [5.445, 4.412, 19.933], [9.285, 4.228, 19.794], [2.944, 6.636, 15.361], [1.26, 9.103, 15.717], [7.33, 5.604, 19.612], [4.103, 4.123, 15.004], [8.181, 0.305, 13.447], [2.317, 5.608, 21.801], [4.483, 9.078, 15.911], [3.792, 5.369, 16.084], [1.214, 9.985, 13.876], [7.603, 0.286, 19.735], [0.373, 6.407, 17.377], [0.971, 3.184, 20.411], [8.364, 2.77, 17.412], [6.808, 2.748, 16.654], [9.492, 8.058, 18.094], [2.852, 4.8, 17.455], [3.898, 8.253, 17.829], [0.954, 1.11, 15.168], [5.81, 7.937, 21.716], [9.202, 2.824, 21.425], [3.846, 3.318, 19.755], [7.449, 8.633, 16.227], [5.628, 4.915, 12.598], [7.509, 7.243, 17.679], [1.796, 2.031, 17.44], [10.473, 3.16, 15.966]]}, "structure_after_r2SCAN": {"cell_angstrom": [10.5, 10.5, 31.0], "elements": "O O Si Si Si Si O Si O O O Si O O O O O O O O Si Si Si Si O O O O O O O Si O O O O O O Si O Si O O O Si Si Si Si O O Si Si Si O O O Si O O O O O O Si Si Si O O O O O O Hf O O O Hf O Hf O O Hf Hf O Hf O O O O Hf O Hf Hf O O O O O O O O O O O O O O O O Hf O O Hf Hf O Hf O O O O Hf Hf Hf O Hf Hf Hf Hf O O O O O O Hf O O O O Hf Hf O O Hf Ce O O O O O O O Tc Ce O Ce O O Tc O O Ce O O O O O O Ce O Ce", "tags": "010000111110011101010010010000100010011011011011111011111011000100110000112111222221222122211122112221212111111212222112121212211211222112112121111111111111111111111111111", "positions_angstrom": [[1.488, 1.186, 7.272], [3.536, 1.539, 10.046], [5.208, 3.607, 6.616], [2.001, 6.512, 8.837], [0.108, 1.765, 7.966], [2.524, 10.424, 7.046], [1.456, 2.491, 11.531], [8.434, 1.935, 13.122], [3.796, 3.288, 12.022], [3.113, 0.619, 12.4], [7.042, 2.689, 12.722], [10.142, 4.735, 8.266], [2.964, 9.984, 8.565], [7.631, 9.391, 11.262], [4.759, 9.843, 10.689], [5.377, 10.509, 13.316], [0.076, 7.246, 5.472], [9.461, 8.519, 12.935], [6.92, 10.474, 6.485], [6.493, 1.433, 15.952], [5.449, 0.636, 6.818], [6.545, 5.991, 6.758], [4.227, 4.832, 11.832], [3.738, 6.014, 6.481], [5.057, 3.62, 8.232], [6.599, 3.859, 10.33], [7.717, 6.801, 6.002], [5.443, 2.107, 6.139], [2.614, 6.814, 5.648], [1.752, 9.341, 6.114], [2.402, 7.233, 10.238], [5.653, 4.68, 9.296], [9.348, 0.839, 7.457], [1.266, 7.563, 7.841], [9.986, 8.698, 10.338], [9.539, 5.99, 7.446], [3.376, 6.123, 8.066], [3.695, 8.497, 12.479], [8.878, 5.736, 10.709], [9.103, 8.836, 6.587], [4.349, 9.986, 12.263], [0.13, 1.559, 9.558], [10.342, 3.314, 7.486], [9.314, 2.159, 11.767], [6.883, 4.081, 11.929], [9.23, 7.217, 6.402], [2.987, 2.005, 11.492], [7.987, 9.3, 12.847], [4.456, 5.22, 10.26], [9.179, 4.626, 9.566], [0.176, 1.548, 11.177], [4.172, 0.146, 9.444], [2.728, 7.365, 11.827], [8.06, 7.041, 10.121], [10.236, 6.341, 11.356], [1.323, 7.965, 12.419], [10.359, 7.907, 11.717], [7.96, 9.428, 8.682], [0.425, 0.16, 11.956], [6.94, 8.552, 13.75], [6.523, 4.466, 6.19], [3.907, 4.44, 6.053], [3.986, 0.092, 6.299], [8.368, 8.655, 10.027], [1.427, 7.761, 6.224], [8.323, 10.082, 7.255], [8.184, 5.029, 11.973], [3.156, 5.915, 12.384], [5.176, 6.732, 6.291], [1.083, 5.178, 8.877], [6.45, 5.825, 8.408], [5.37, 0.556, 8.438], [7.573, 1.727, 21.309], [0.124, 6.091, 19.569], [7.533, 4.403, 23.631], [2.297, 8.24, 21.624], [3.996, 7.19, 21.323], [9.71, 0.337, 17.596], [7.534, 8.184, 25.01], [0.538, 6.938, 23.429], [4.034, 4.409, 23.641], [5.784, 5.52, 23.915], [4.032, 8.187, 25.016], [5.961, 0.52, 21.742], [5.784, 0.276, 23.923], [0.534, 4.408, 23.641], [9.283, 1.638, 25.403], [7.017, 4.129, 15.299], [2.282, 1.643, 25.41], [4.033, 2.939, 25.034], [5.784, 1.64, 25.401], [0.7, 6.927, 21.327], [7.423, 6.846, 21.318], [2.119, 0.633, 21.764], [2.284, 9.335, 25.447], [2.283, 4.088, 25.454], [4.05, 9.132, 20.111], [9.089, 2.582, 14.423], [9.28, 4.084, 25.452], [0.536, 9.662, 23.631], [4.026, 1.69, 23.448], [7.903, 8.456, 20.205], [2.282, 6.893, 25.394], [2.396, 9.943, 18.282], [7.532, 1.686, 23.445], [9.297, 0.506, 21.741], [0.453, 4.363, 17.817], [0.249, 8.725, 20.423], [0.662, 5.122, 15.287], [6.094, 9.597, 20.323], [5.344, 6.376, 16.591], [4.021, 6.938, 23.43], [1.039, 0.293, 17.077], [0.535, 8.185, 25.015], [5.786, 9.331, 25.442], [2.284, 0.281, 23.928], [7.534, 9.658, 23.624], [0.53, 0.658, 19.71], [8.909, 5.907, 17.084], [4.032, 9.662, 23.631], [9.366, 9.898, 19.39], [0.533, 2.938, 25.035], [2.165, 3.55, 18.686], [9.285, 6.888, 25.382], [0.424, 1.804, 21.377], [9.284, 5.519, 23.914], [2.283, 5.525, 23.919], [6.19, 9.902, 15.13], [5.952, 8.922, 18.389], [5.787, 4.085, 25.453], [2.192, 7.217, 18.07], [5.862, 3.656, 17.682], [5.782, 6.891, 25.381], [0.535, 1.69, 23.448], [7.533, 2.936, 25.031], [4.522, 6.443, 19.504], [6.886, 3.254, 20.25], [9.282, 9.329, 25.44], [9.261, 5.963, 21.734], [2.043, 9.778, 20.347], [9.285, 0.275, 23.924], [5.722, 5.553, 21.699], [7.532, 6.932, 23.427], [5.5, 4.618, 19.843], [9.328, 4.447, 19.614], [2.987, 6.808, 15.262], [1.086, 9.142, 15.745], [7.377, 5.799, 19.534], [4.323, 4.43, 14.716], [8.205, 0.33, 13.435], [2.344, 5.788, 21.701], [4.538, 9.328, 15.915], [3.955, 5.571, 15.89], [1.18, 10.008, 13.899], [7.609, 0.48, 19.687], [0.395, 6.681, 17.183], [0.998, 3.367, 20.245], [8.524, 3.014, 17.34], [6.984, 3.019, 16.542], [9.549, 8.285, 18.052], [3.096, 4.759, 17.158], [3.948, 8.376, 17.821], [1.014, 1.161, 15.116], [5.837, 8.117, 21.658], [9.235, 3.029, 21.26], [3.903, 3.534, 19.609], [7.525, 8.958, 16.226], [5.669, 4.965, 12.535], [7.558, 7.477, 17.64], [1.806, 2.147, 17.391], [10.62, 3.363, 15.821]]}, "run_times": ["melt and quench of 2 cells with the learned potential PET-MAD, 64 runs (171 atoms): 2,659 to 7,281 s each on 4 vCPUs (AMD EPYC, Intel Xeon).", "r²SCAN relaxation, 127 runs (171 atoms): 703 to 15,956 s each on 16 vCPUs (AMD EPYC, Intel Xeon).", "HSE06 single point, 4 runs (171 atoms): 905 to 3,491 s each on 16 vCPUs (AMD EPYC, Intel Xeon).", "r²SCAN relaxation, with no result as it passed its time limit: 21,604 s on 16 vCPUs (AMD EPYC)."]}